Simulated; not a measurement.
{"formula": "PbTe3", "space_group": "P4/nmm", "property": "surface energy and work function", "of": {"face": "(1 1 0)", "termination": "PbTe3, with PbTe3 at 3.18 Å beneath it as cut"}, "method": {"name": "r²SCAN+rVV10 on a slab", "program": "dft", "known_error": "In our r²SCAN tests, work functions were 0.2 eV too low on average and up to 0.7 (37 faces of 16 crystals), and five elements' mean surface energies within 21% of measurement; compounds' are untested."}, "notes": ["The surface stress is rough: in our test on one face of a metal, it went from 0.8 to 1.9 N/m with the mesh and the thickness.", "The cut breaks 4.8 Pb–Te (3.18 Å) and 4.8 Te–Te (3.18 Å) bonds per nm², for the two new faces together.", "The slab is bare and stoichiometric. A learned potential (PET-OMat) chose its cut and starting positions, from which r²SCAN+rVV10 relaxed it. A reconstruction may have been missed, and no other thickness was tried.", "The values leave out spin–orbit coupling."], "caution": "Some of these results are doubtful; see the notes after them.", "structure": {"origin_choice": 2, "cell": {"a": 4.495, "c": 13.013}, "sites": [["Pb", "2c", 0.25, 0.25, 0.1258], ["Te", "2c", 0.25, 0.25, 0.3747], ["Te", "2c", 0.25, 0.25, 0.6282], ["Te", "2c", 0.25, 0.25, 0.885]], "relaxed_in": "r²SCAN+rVV10", "starting_structure": "a calculated one from the Alexandria database", "slab": {"atoms": 32, "thickness_A": 12.7, "surface_cell": {"a": 6.36, "b": 13.01, "gamma": 90.0}}}, "values": {"surface_energy_J_per_m2": 0.25, "work_function_eV": 4.55, "tensile_surface_stress_averaged_over_directions_N_per_m": -0.4, "outer_atoms_move_out_from_slab_middle_A": {"Pb": -0.12, "Te": {"least": -0.04, "greatest": 0.15}}}, "ground_state": {"method": "r²SCAN+rVV10", "program": "dft", "energy_above_hull_meV_per_atom": 90, "magnetic_order": "none"}, "notes_on_the_results": {"notes": ["The atoms of so soft a crystal can stay where the learned potential left them, with forces under the limit, so the outer atoms' moves are unsure.", "The final run, on a finer mesh than the relaxation's, leaves forces of up to 0.11 eV/Å, so the moves are rough.", "The remaining notes are on the crystal's structure and ground state.", "The crystal's relaxation began in space group P2_1/m with 8 atoms in the primitive cell, and ended within 0.03 Å of the higher symmetry of space group P4/nmm.", "Another structure of this formula, one from Alexandria in space group P4/mmm, lies 27 meV per atom below the crystal."]}, "run_times": {"this_property": ["The learned potential PET-OMat, first guess at the structure, which DFT may not use (8 atoms): 10 s on 4 vCPUs (AMD EPYC).", "The learned potential PET-OMat, screening and relaxations of candidate slabs, 3 runs (at most 112 atoms): from 28 s (1 face) to 4.2 min (14 faces) on 16 vCPUs, summing to 5.2 min.", "r²SCAN+rVV10 relaxation in a fixed cell, 3 runs (cell with vacuum): from 15 s (8 atoms, 81 k-points, 6 steps) to 72 s (24 atoms, 27 k-points, 7 steps) on 16 vCPUs, summing to 2.3 min.", "r²SCAN+rVV10 single point, 6 runs: from 26 s (8 atoms, 945 k-points) to 70 s (32 atoms, 45 k-points, cell with vacuum) on 16 vCPUs, summing to 3.8 min.", "Together these used 3.1 vCPU-hours.", "These runs were for 3 cuts of its faces together."]}}